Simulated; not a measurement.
{"material": "Fm-3m NiSi₂(111) on R-3 Pd₂₀Te₇(11-20)", "family": "joints between two conductors", "design": {"substrate": "Pd20Te7", "film": "NiSi2", "fit": 1}, "method": "One abrupt interface between two stoichiometric slabs in vacuum, at 0 K, with the film strained to the substrate. Indices are on the axes of each space group's standard setting. Each crystal was relaxed beforehand in r²SCAN+rVV10 in VASP. The learned potential PET-MAD ranked its faces and endings, and with D3 chose the arrangement, and but for magnetic metals and some other magnets set the film's thinning and inner displacements and each slab's far face, which DFT holds as they are. r²SCAN+rVV10 in our DFT code (PAW, 480 eV, dipole correction) relaxed up to 6 Å on each side of the interface, and the same atoms of each slab alone, for up to three pairs of endings. The values are those of the pair with the highest work of separation less the cost of its two cuts, which is the potential's less what the bare slabs gain in DFT.", "check_against_measurements": {"summary": "The works were compared with published values for 30 pairs. The 6 pairs of solid elements, whose values rest on estimated surface energies, were 0.27 J/m² off (root mean square), but the 24 of a metal on a carbide, nitride or boride, mostly measured as liquid drops and then raised by 28% (the median by which the solid metals' calculated surface energies exceed their liquids' measured surface tensions), were 1.3 J/m² too high on average, and their differences hardly beat predicting none (1.15 against 1.26 J/m²). The work functions of 41 faces, nearly all of elements, were 0.31 eV off, and 0.11 eV too low on average. Works between other compounds, and the distance, are unchecked. About a fifth of the library was added after this comparison: most of its magnets, ordered alloys and semimetals, every crystal of over 24 atoms, and those with Pr, Nd or a noble gas.", "properties": {"work of separation": {"bar": "missed, with an error in a change of 1.18 J/m², against a bar of 0.45 and 1.44 for predicting no change", "least_change_taken_as_resolved": "1.45 J/m²"}, "contact potential": {"bar": "missed, with an error in a change of 0.41 eV, against a bar of 0.30 and 0.82 for predicting no change", "least_change_taken_as_resolved": "0.45 eV"}}}, "warnings": ["Only those faces of Pd₂₀Te₇ that have small cells were tried, so it may have one of lower energy.", "Nothing tests how far the two crystals would react in time, or whether this interface could be grown. Other faces, endings or oxygen contents can give very different values."], "caution": "Some of these results are doubtful; see the notes after them.", "substrate": {"formula": "Pd20Te7", "space_group": "R-3", "lattice_lengths_A": [11.879, 11.879, 11.262], "face": "(11-20)", "cells_in_the_ending": 1, "outer_planes_before_relaxing": "Pd₂Te, Pd₃ at 0.6 Å, PdTe at 0.9 Å, Pd at 1.2 Å", "on_the_relaxed_bare_face": "each element's outermost atom lies at a depth of 0.0 Å for Te and 0.3 Å for Pd", "bare_work_function_eV": 4.9}, "film": {"formula": "NiSi2", "space_group": "Fm-3m", "lattice_lengths_A": [5.375, 5.375, 5.375], "face": "(111)", "cells_in_the_ending": 1, "outer_planes_before_relaxing": "Si, Ni at 0.8 Å, Si at 1.6 Å", "on_the_relaxed_bare_face": "each element's outermost atom lies at a depth of 0.0 Å for Si and 0.7 Å for Ni", "note": "The lattice lengths are the unstrained crystal's, and the bare levels the strained film's.", "bare_work_function_eV": 4.75}, "fit": "6 cells of NiSi₂(111) on 1 of Pd₂₀Te₇(11-20), with [01-1] along [1-10-1], in 77.2 Å² and 126 atoms; the film is strained by +4.2% and −1.2% in the plane and −0.8% along its normal", "values": {"work_of_separation_J_per_m2": 2.7, "shortest_distance_across_A": 2.35, "contact_potential_eV": -0.15}, "standard_errors": {}, "definitions": {"work_of_separation_J_per_m2": "The energy to part the interface into two relaxed slabs, with the film still strained.", "shortest_distance_across_A": "The shortest distance between an atom of the substrate and one of the film.", "contact_potential_eV": "The film's work function less the substrate's, on the bare faces that join."}, "search": ["the learned potential PET-MAD, with D3's dispersion, relaxed 48 placings of 3 pairs of endings, and has a work of separation of 2.98 J/m² for this one", "Pd₂₀Te₇ ends, before relaxing and in one cell of its face, in Pd₂Te, Pd₃ at 0.6 Å, PdTe at 0.9 Å, Pd at 1.2 Å", "NiSi₂ ends, before relaxing and in one cell of its face, in Si, Ni at 0.8 Å, Si at 1.6 Å"], "other_endings": ["in the same DFT with Pd₂₀Te₇ ending in Pd₂Te, Pd₂Te at 1.0 Å, Pd₃ at 1.4 Å, PdTe at 1.8 Å, which ranks 0.26 J/m² behind: contact potential +0.02 eV and work of separation 2.45 J/m², with a bare work function of 4.73 eV for Pd₂₀Te₇ and Si–Pd nearest across (its joined cell's furthest atom, of Pd, moved 1.78 Å; less sure, for a rearranged joined cell)", "in the same DFT with Pd₂₀Te₇ ending in Pd₂Te, Pd₂Te at 0.7 Å, Pd₂Te at 1.6 Å, Pd₃ at 2.1 Å, which ranks 0.46 J/m² behind: contact potential −0.01 eV and work of separation 2.24 J/m², with a bare work function of 4.75 eV for Pd₂₀Te₇ and Si–Pd nearest across (its joined cell's furthest atom, of Pd, moved 2.38 Å; less sure, for a rearranged joined cell and a slab that may have changed form)"], "bonding": "shortest distance across 2.35 Å (Si–Pd, the film's atom first); contacts within 1.17 times their covalent radii and 0.7 Å of both atoms' shortest: Si–Pd 27.2 per nm² at 2.35–2.80 Å, Ni–Pd 14.2 per nm² at 2.56–2.90 Å", "structure": {"cell_A": [[7.819, 0.0, 0.0], [-2.411, 9.879, 0.0], [0.0, 0.0, 38.4]], "symbols": "Te Pd Pd Pd Pd Te Pd Pd Te Pd Pd Pd Te Pd Pd Pd Pd Te Pd Pd Te Pd Pd Pd Te Pd Pd Te Pd Pd Pd Pd Te Pd Pd Te Pd Pd Pd Te Pd Pd Pd Pd Te Pd Pd Te Pd Pd Pd Te Pd Pd Si Ni Si Si Ni Si Si Ni Si Si Ni Si Si Ni Si Si Ni Si Si Ni Si Si Ni Si Si Ni Si Si Ni Si Si Ni Si Si Ni Si Si Ni Si Si Ni Si Si Ni Si Si Ni Si Si Ni Si Si Ni Si Si Ni Si Si Ni Si Si Ni Si Si Ni Si Si Ni Si Si Ni Si", "substrate_atoms": 54, "positions_from_the_learned_potential_A": [[1.38, 3.32, 7.47], [3.03, 5.22, 8.15], [-0.07, 1.16, 7.93], [6.84, 3.92, 8.4], [1.65, 9.19, 8.46], [5.19, 1.67, 8.22], [0.27, 6.45, 9.05], [5.27, 6.49, 9.21], [-1.08, 8.84, 8.82], [2.31, 1.48, 9.33], [4.26, 9.23, 9.74], [4.47, 3.68, 9.82], [2.72, 7.1, 9.85], [1.43, 4.11, 10.1], [-0.43, 2.03, 10.43], [0.65, 8.72, 10.88], [4.66, 1.04, 10.81], [-1.16, 4.96, 10.9], [-1.82, 7.75, 11.6], [4.0, 5.61, 11.81], [2.87, 2.91, 11.89], [1.16, 6.12, 12.09], [1.53, 0.72, 12.21], [3.18, 8.27, 12.28], [6.65, 0.82, 12.52], [0.32, 3.4, 12.73], [5.31, 3.26, 12.76], [0.17, 8.22, 13.42], [4.12, 0.52, 13.65], [-1.22, 5.82, 13.66], [5.5, 9.03, 14.13], [2.59, 4.36, 14.08], [3.98, 6.62, 14.3], [1.52, 1.78, 14.89], [6.47, 1.81, 14.98], [0.21, 4.14, 15.29], [1.38, 6.6, 15.22], [5.04, 4.23, 15.34], [3.14, 8.92, 15.73], [3.95, 1.86, 15.98], [-0.01, 9.2, 15.85], [5.66, 7.15, 16.26], [2.15, 3.5, 17.15], [3.36, 6.11, 17.75], [0.0, 0.16, 16.76], [-0.44, 2.47, 18.34], [4.65, 1.53, 18.54], [1.47, 7.93, 17.55], [2.04, 1.1, 19.46], [0.57, 5.51, 18.35], [3.75, 4.08, 19.52], [5.77, 4.92, 17.73], [-1.01, 8.26, 18.55], [3.81, 8.81, 18.65], [5.81, 0.94, 30.93], [3.84, 2.02, 30.18], [5.78, 3.1, 29.49], [3.81, 2.04, 27.9], [5.75, 3.12, 27.13], [5.88, 0.91, 26.4], [5.74, 3.13, 24.83], [5.91, 0.92, 24.1], [3.92, 1.99, 23.34], [5.95, 0.91, 21.78], [4.03, 1.95, 21.14], [5.91, 2.94, 20.19], [5.51, 7.52, 30.93], [3.54, 8.6, 30.18], [-2.34, 9.69, 29.49], [3.51, 8.63, 27.9], [5.44, 9.71, 27.13], [5.58, 7.49, 26.4], [-2.36, 9.7, 24.82], [5.59, 7.49, 24.07], [3.6, 8.58, 23.37], [5.59, 7.48, 21.73], [3.61, 8.58, 21.17], [-2.32, 9.59, 20.19], [-0.2, 4.23, 30.93], [5.65, 5.31, 30.18], [-0.24, 6.39, 29.49], [5.62, 5.33, 27.9], [-0.27, 6.42, 27.13], [-0.14, 4.2, 26.4], [-0.27, 6.41, 24.81], [-0.14, 4.2, 24.05], [5.67, 5.27, 23.31], [-0.18, 4.21, 21.68], [5.64, 5.27, 21.07], [-0.32, 6.46, 20.28], [1.91, 0.94, 30.93], [-0.07, 2.02, 30.18], [1.87, 3.1, 29.49], [-0.1, 2.04, 27.9], [1.84, 3.12, 27.13], [1.97, 0.91, 26.4], [1.82, 3.13, 24.83], [1.98, 0.91, 24.13], [0.03, 1.99, 23.27], [2.02, 0.97, 21.84], [0.05, 1.96, 21.01], [1.39, 3.46, 19.47], [1.6, 7.52, 30.93], [-0.37, 8.6, 30.18], [1.57, 9.69, 29.49], [-0.4, 8.63, 27.9], [1.53, 9.71, 27.13], [1.67, 7.49, 26.4], [1.55, 9.69, 24.81], [1.65, 7.48, 24.05], [-0.31, 8.6, 23.29], [1.65, 7.49, 21.68], [-0.26, 8.64, 21.04], [1.8, 9.67, 20.14], [3.71, 4.23, 30.93], [1.74, 5.31, 30.18], [3.67, 6.39, 29.49], [1.71, 5.33, 27.9], [3.64, 6.42, 27.13], [3.77, 4.2, 26.4], [3.63, 6.42, 24.81], [3.74, 4.2, 24.13], [1.77, 5.28, 23.22], [3.7, 4.19, 21.86], [1.73, 5.3, 20.92], [3.69, 6.53, 20.1]], "relaxed_positions_A": [[1.38, 3.32, 7.47], [3.03, 5.22, 8.15], [-0.07, 1.16, 7.93], [6.84, 3.92, 8.4], [1.65, 9.19, 8.46], [5.19, 1.67, 8.22], [0.27, 6.45, 9.05], [5.27, 6.49, 9.21], [-1.08, 8.84, 8.82], [2.31, 1.48, 9.33], [4.26, 9.23, 9.74], [4.47, 3.68, 9.82], [2.72, 7.1, 9.85], [1.43, 4.11, 10.1], [-0.43, 2.03, 10.43], [0.65, 8.72, 10.88], [4.66, 1.04, 10.81], [-1.16, 4.96, 10.9], [-1.82, 7.75, 11.6], [4.0, 5.61, 11.81], [2.87, 2.91, 11.89], [1.16, 6.12, 12.09], [1.53, 0.72, 12.21], [3.18, 8.27, 12.28], [6.65, 0.82, 12.52], [0.32, 3.4, 12.73], [5.31, 3.26, 12.76], [0.17, 8.22, 13.42], [4.1, 0.54, 13.64], [-1.22, 5.87, 13.73], [5.5, 9.03, 14.12], [2.56, 4.37, 14.08], [3.98, 6.62, 14.28], [1.53, 1.77, 14.88], [6.45, 1.84, 14.96], [0.19, 4.12, 15.31], [1.32, 6.59, 15.3], [5.0, 4.26, 15.37], [3.14, 8.93, 15.69], [3.96, 1.85, 16.02], [0.0, 9.19, 15.85], [5.63, 7.15, 16.3], [2.13, 3.48, 17.15], [3.37, 6.07, 17.79], [0.01, 0.16, 16.71], [-0.46, 2.51, 18.3], [4.71, 1.45, 18.57], [1.52, 7.96, 17.56], [2.05, 1.17, 19.44], [0.6, 5.51, 18.31], [3.72, 3.98, 19.51], [5.8, 4.95, 17.77], [-0.96, 8.36, 18.51], [3.86, 8.8, 18.6], [5.74, 0.96, 30.96], [3.76, 2.04, 30.22], [5.7, 3.12, 29.52], [3.73, 2.06, 27.93], [5.67, 3.14, 27.16], [5.8, 0.93, 26.43], [5.71, 3.14, 24.85], [5.88, 0.92, 24.12], [3.87, 2.0, 23.36], [5.95, 0.9, 21.79], [4.02, 1.94, 21.17], [5.89, 2.92, 20.19], [5.43, 7.54, 30.96], [3.46, 8.62, 30.22], [-2.42, 9.7, 29.52], [3.43, 8.64, 27.93], [5.36, 9.73, 27.16], [5.5, 7.51, 26.43], [-2.4, 9.7, 24.86], [5.55, 7.49, 24.09], [3.57, 8.58, 23.35], [5.58, 7.49, 21.73], [3.62, 8.57, 21.13], [-2.31, 9.61, 20.18], [-0.28, 4.25, 30.96], [5.57, 5.33, 30.22], [-0.32, 6.41, 29.52], [5.54, 5.35, 27.93], [-0.35, 6.43, 27.16], [-0.21, 4.22, 26.43], [-0.3, 6.41, 24.84], [-0.19, 4.21, 24.06], [5.63, 5.28, 23.31], [-0.18, 4.2, 21.68], [5.64, 5.27, 21.05], [-0.31, 6.46, 20.25], [1.83, 0.96, 30.96], [-0.14, 2.04, 30.22], [1.79, 3.12, 29.52], [-0.18, 2.06, 27.93], [1.76, 3.14, 27.16], [1.89, 0.93, 26.43], [1.77, 3.13, 24.85], [1.94, 0.91, 24.15], [-0.0, 2.01, 23.26], [2.01, 0.95, 21.83], [0.04, 1.97, 20.98], [1.36, 3.47, 19.48], [1.52, 7.54, 30.96], [-0.45, 8.62, 30.22], [1.49, 9.7, 29.52], [-0.48, 8.64, 27.93], [1.45, 9.73, 27.16], [1.59, 7.51, 26.43], [1.51, 9.71, 24.84], [1.63, 7.49, 24.08], [-0.34, 8.6, 23.3], [1.65, 7.5, 21.69], [-0.28, 8.63, 21.05], [1.76, 9.67, 20.2], [3.63, 4.25, 30.96], [1.66, 5.33, 30.22], [3.59, 6.41, 29.52], [1.63, 5.35, 27.93], [3.56, 6.43, 27.16], [3.69, 4.22, 26.43], [3.6, 6.43, 24.84], [3.7, 4.22, 24.15], [1.74, 5.29, 23.24], [3.69, 4.2, 21.86], [1.74, 5.31, 20.95], [3.69, 6.48, 20.13]], "largest_force_eV_per_A": 0.031}, "notes_on_the_results": {"warnings": ["The joined cell has rearranged, moving an atom of Pd in Pd₂₀Te₇ by 1.7 Å, and another search could end elsewhere."]}, "run_times": ["structure search with the learned potential PET-MAD and D3 (126 atoms): 428 s on 16 vCPUs (AMD EPYC).", "r²SCAN+rVV10 relaxation of a slab in our DFT code, 7 runs (54 to 126 atoms): 66 to 432 s each on 16 vCPUs (AMD EPYC, Intel Xeon).", "r²SCAN+rVV10 single point of a slab in our DFT code, 7 runs (54 to 126 atoms): 93 to 577 s each on 16 vCPUs (Intel Xeon)."]}